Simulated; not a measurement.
{"formula": "Tl2TcCl6", "space_group": "Fm-3m", "property": "altermagnetism and spin splitting", "method": {"name": "r²SCAN+rVV10", "program": "dft", "known_error": "Its classing of a given order agreed with a second analysis for all 137 antiferromagnets in our tests, so it is as sure as the calculated order and structure."}, "notes": ["The values leave out spin–orbit coupling.", "The remaining notes are on the crystal's structure and ground state.", "Without a U, the gap in r²SCAN+rVV10 of a compound with moments on an open d shell can be several times too narrow.", "r²SCAN+rVV10 can choose the wrong magnetic order, or give one to a crystal that really has none."], "values": {"is_altermagnet": false, "largest_spin_moment_within_a_sphere_μB": 2.02}, "structure": {"cell": {"a": 9.726}, "sites": [["Tl", "8c", 0.25, 0.25, 0.25], ["Tc", "4a", 0, 0, 0], ["Cl", "24e", 0.2421, 0, 0]], "relaxed_in": "r²SCAN+rVV10", "starting_structure": "a calculated one, made by putting other elements into a structure from the Materials Project or the Crystallography Open Database and relaxing it with the learned potential PET-OMat"}, "ground_state": {"method": "r²SCAN+rVV10", "program": "dft", "energy_above_hull_meV_per_atom": 0, "magnetic_order": "antiferromagnetic"}, "notes_on_the_results": {"notes": ["In the calculated order, spins are opposed in 2/3 of the Tc–Tc pairs at 6.88 Å and in none at 9.73 Å. The real crystal's pattern can be another.", "It isn't an altermagnet, since a translation takes one spin's atoms to the other's, which makes the two spins' bands the same at every k-point. None of the orders that were searched is one."]}}